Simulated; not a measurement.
{"formula": "Ti2AlN", "space_group": "P6_3/mmc", "property": "relaxed structure and ground state", "method": {"name": "vdW-DF3-opt2", "program": "VASP 6.6.1", "in_general": "The crystal is relaxed with density functional theory in VASP, a plane-wave PAW code, using vdW-DF3-opt2, a nonlocal van der Waals functional, with spin. DFT starts from a learned potential's guess (PET-MAD or PET-OMat) where that lies near the starting structure, and from the starting structure too where the guess goes far. A few collinear magnetic orders are tried wherever a moment survives, and the relaxation keeps the starting symmetry unless such an order lowers it. All this is at 0 K, for perfectly ordered crystals, without zero-point energy, spin–orbit coupling or a Hubbard U. VASP gives the energies, forces and stresses, and our own optimiser moves the atoms and the cell, with the stress corrected for the finite cutoff."}, "values": {"volume_Å3_per_atom": 13.01, "density_g_per_cm3": 4.36, "formation_energy_eV_per_atom": -1.292, "band_gap_eV": 0.0, "magnetic_order": "none"}, "structure": {"cell": {"a": 2.977, "c": 13.562}, "sites": [["Ti", "4f", "1/3", "2/3", 0.5854], ["Al", "2c", "1/3", "2/3", 0.25], ["N", "2a", 0, 0, 0]], "relaxed_in": "vdW-DF3-opt2", "starting_structure": "a calculated one from the Materials Project", "before_relaxation": {"space_group": "P6_3/mmc", "cell": {"a": 2.98, "c": 13.624}, "sites": [["Ti", "4f", "1/3", "2/3", 0.5858], ["Al", "2c", "1/3", "2/3", 0.25], ["N", "2a", 0, 0, 0]]}}, "notes_on_the_results": {"notes": ["Relaxed Ti₂AlN: space group P6_3/mmc, 8 atoms in the primitive cell, 13.01 Å³ per atom, 4.36 g/cm³", "Neighbours: Ti has 3 N at 2.07 Å, 3 Al at 2.82 Å and 9 Ti (3 at 2.88 and 6 at 2.98 Å). Al has 6 Ti at 2.82 Å and 6 Al at 2.98 Å [anticuboctahedron]. N has 6 Ti at 2.07 Å [NTi₆ octahedron].", "Formation energy: −1.292 eV per atom, from ω-Ti (space group P6/mmm; vdW-DF3-opt2 puts this form 12 meV per atom lower than hcp Ti), fcc Al (space group Fm-3m) and N₂ molecules.", "Magnetism: no moments. No lower state came from starting with parallel spins.", "Band gap (vdW-DF3-opt2): none, so it is a metal. The density of states at the Fermi level, averaged over about 0.1 eV, is 0.48 per eV per atom."]}, "run_times": {"this_calculation": ["VASP, vdW-DF3-opt2 single point, 4 runs (8 atoms): from 22 s (72 k-points, spin-polarised, light settings) to 60 s (363 k-points, spin-polarised, light settings) on 16 vCPUs, summing to 3.0 min.", "The learned potential PET-OMat, finite-difference Hessian to precondition DFT's relaxation, 2 runs (8 atoms): 7 to 8 s each on 4 vCPUs (AMD EPYC).", "VASP, vdW-DF3-opt2 relaxation, 2 runs (8 atoms, 3 steps): 80 s (300 k-points) and 2.4 min (507 k-points) on 16 vCPUs (AMD EPYC).", "VASP, vdW-DF3-opt2 single point with band energies (8 atoms, 507 k-points, bands at 108 k-points): 1.7 min on 16 vCPUs (AMD EPYC).", "Together these used 2.3 vCPU-hours."]}}